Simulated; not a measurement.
{"formula": "LaPN2", "space_group": "C2/c", "property": "large polarons", "method": {"name": "r²SCAN, by Fröhlich's model and Feynman's solution of it, from the band masses, the Born charges and the vibrations at Γ", "program": "dft", "known_error": "In our tests on six simple semiconductors and halides, the electrons' coupling lay within 20% of the value that follows from measurements in five (listed by Devreese, arXiv:cond-mat/0004497) and was half of it in CuCl (whose measured phonon we took from memory), and holes, edges of d or f bands and compounds of Pb, Bi or Po weren't tested."}, "notes": ["Masses are in electron masses, at the polar phonons' energy from each band edge, and α is the Fröhlich coupling. The model leaves out short-range forces, which can trap a carrier whatever its α.", "Here k is in the reciprocal vectors of the cell that is given."], "caution": "Some of these results are doubtful; see the notes after them.", "values": {"electron_frohlich_coupling": 1.53, "electron_polaron_binding_meV": 80, "electron_polaron_mass_m_e": 0.96, "hole_frohlich_coupling": 2.62, "hole_polaron_binding_meV": 137, "hole_polaron_mass_m_e": 3.3, "mean_longitudinal_polar_phonon_meV": 51}, "structure": {"cell": {"a": 7.014, "b": 6.366, "c": 6.986, "beta": 116.06}, "sites": [["La", "4e", 0, 0.1502, 0.25], ["P", "4e", 0, 0.656, 0.25], ["N", "8f", 0.1208, 0.2094, 0.6435]], "relaxed_in": "r²SCAN", "starting_structure": "a calculated one from the Open Quantum Materials Database"}, "ground_state": {"method": "r²SCAN", "program": "dft", "energy_above_hull_meV_per_atom": 203, "magnetic_order": "none"}, "notes_on_the_results": {"notes": ["ε∞ is 5.89 and ε₀ is 15.3, and 1/ε∞ − 1/ε₀, as a mean over directions, is 0.106. The longitudinal polar modes that screen most lie between 33 and 128 meV. One mean stands for them only roughly.", "Electrons, at a point near k = (0.19, 0, −0.48): the conductivity mass is 0.72, and α uses ⟨√m⟩² = 0.73. Summed over the polar modes, α is 1.53, and with a mean phonon of 51 meV the length √(ħ/2mω) is 10.1 Å. The polaron is bound by 79.5 meV, and its mass is 0.96.", "Holes, at a point near k = (0, 0.75, 0): the conductivity mass is 1.8, and α uses ⟨√m⟩² = 2.1. Summed over the polar modes, α is 2.62, and with a mean phonon of 50 meV the length √(ħ/2mω) is 6.1 Å. The polaron is bound by 137 meV, and its mass is 3.3. With the band's anisotropy, the coupling is taken to add to the polaron's mass as α = 3.02 would in a round band. By direction and band, the masses run from about 0.86 to 4.6 or more, so one mass stands for them only roughly.", "With so narrow a calculated gap, ε∞ and a light band's mass can be far off, and the polarons' values with them.", "The remaining notes are on the crystal's structure and ground state.", "At its size, the gap in r²SCAN is typically 20 to 40% too narrow, by our tests, and can be under half the real one."]}, "run_times": {"this_property": ["r²SCAN DFPT Γ-point phonons, permittivity and Born charges with their ground state (8 atoms, 128 k-points, further k-points of its own for the field's response): 33 s on 16 vCPUs (Intel Xeon).", "r²SCAN single point with band energies, 2 runs (8 atoms, 75 k-points, bands at 196 k-points): 6 to 9 s each on 16 vCPUs (Intel Xeon).", "Together these used 13 vCPU-minutes."]}}